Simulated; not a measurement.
{"material": "Im-3m W(111) on P6₃/mmc CuS(0001)", "family": "joints between two conductors", "design": {"substrate": "CuS", "film": "W", "fit": 1}, "method": "One abrupt interface between two stoichiometric slabs in vacuum, at 0 K, with the film strained to the substrate. Indices are on the axes of each space group's standard setting. Each crystal was relaxed beforehand in r²SCAN+rVV10 in VASP. The learned potential PET-MAD ranked its faces and endings, and with D3 chose the arrangement, and but for magnetic metals and some other magnets set the film's thinning and inner displacements and each slab's far face, which DFT holds as they are. r²SCAN+rVV10 in our DFT code (PAW, 480 eV, dipole correction) relaxed up to 6 Å on each side of the interface, and the same atoms of each slab alone, for up to three pairs of endings. The values are those of the pair with the highest work of separation less the cost of its two cuts, which is the potential's less what the bare slabs gain in DFT.", "check_against_measurements": {"summary": "The works were compared with published values for 30 pairs. The 6 pairs of solid elements, whose values rest on estimated surface energies, were 0.27 J/m² off (root mean square), but the 24 of a metal on a carbide, nitride or boride, mostly measured as liquid drops and then raised by 28% (the median by which the solid metals' calculated surface energies exceed their liquids' measured surface tensions), were 1.3 J/m² too high on average, and their differences hardly beat predicting none (1.15 against 1.26 J/m²). The work functions of 41 faces, nearly all of elements, were 0.31 eV off, and 0.11 eV too low on average. Works between other compounds, and the distance, are unchecked. About a fifth of the library was added after this comparison: most of its magnets, ordered alloys and semimetals, every crystal of over 24 atoms, and those with Pr, Nd or a noble gas.", "properties": {"work of separation": {"bar": "missed, with an error in a change of 1.18 J/m², against a bar of 0.45 and 1.44 for predicting no change", "least_change_taken_as_resolved": "1.45 J/m²"}, "contact potential": {"bar": "missed, with an error in a change of 0.41 eV, against a bar of 0.30 and 0.82 for predicting no change", "least_change_taken_as_resolved": "0.45 eV"}}}, "warnings": ["Nothing tests how far the two crystals would react in time, or whether this interface could be grown. Other faces, endings or oxygen contents can give very different values."], "caution": "Some of these results are doubtful; see the notes after them.", "substrate": {"formula": "CuS", "space_group": "P6_3/mmc", "lattice_lengths_A": [3.755, 3.755, 16.253], "face": "(0001)", "cells_in_the_ending": 1, "outer_planes_before_relaxing": "Cu, S at 0.7 Å, S at 2.8 Å", "on_the_relaxed_bare_face": "each element's outermost atom lies at a depth of 0.0 Å for Cu and 0.2 Å for S", "bare_work_function_eV": 3.74}, "film": {"formula": "W", "space_group": "Im-3m", "lattice_lengths_A": [3.159, 3.159, 3.159], "face": "(111)", "cells_in_the_ending": 1, "outer_planes_before_relaxing": "W, W at 0.9 Å, W at 1.8 Å, W at 2.7 Å", "note": "The lattice lengths are the unstrained crystal's, and the bare levels the strained film's.", "bare_work_function_eV": 4.31}, "fit": "3 cells of W(111) on 4 of CuS(0001), with [11-2] along [11-20], in 48.8 Å² and 87 atoms; the film is strained by −2.9% and −2.9% in the plane and +2.8% along its normal", "values": {"work_of_separation_J_per_m2": 4.02, "shortest_distance_across_A": 2.27, "contact_potential_eV": 0.57}, "standard_errors": {}, "definitions": {"work_of_separation_J_per_m2": "The energy to part the interface into two relaxed slabs, with the film still strained.", "shortest_distance_across_A": "The shortest distance between an atom of the substrate and one of the film.", "contact_potential_eV": "The film's work function less the substrate's, on the bare faces that join."}, "search": ["the learned potential PET-MAD, with D3's dispersion, relaxed 32 placings of 2 pairs of endings, and has a work of separation of 4.25 J/m² for this one", "CuS ends, before relaxing and in one cell of its face, in Cu, S at 0.7 Å, S at 2.8 Å"], "other_endings": ["in the same DFT with CuS ending in CuS, Cu at 2.3 Å, which ranks 0.78 J/m² behind: contact potential −1.33 eV and work of separation 3.23 J/m², with a bare work function of 5.64 eV for CuS and W–S nearest across (its joined cell's furthest atom, of Cu, moved 1.56 Å; less sure, for a rearranged joined cell and the start of a reaction or of mixing)"], "bonding": "shortest distance across 2.27 Å (W–S, the film's atom first); contacts within 1.17 times their covalent radii and 0.7 Å of both atoms' shortest: W–S 20.5 per nm² at 2.27–2.74 Å, W–Cu 16.4 per nm² at 2.53–3.13 Å", "structure": {"cell_A": [[7.51, 0.0, 0.0], [-3.755, 6.504, 0.0], [0.0, 0.0, 40.32]], "symbols": "Cu S Cu S S Cu Cu S Cu S S Cu Cu S Cu S S Cu Cu S Cu S S Cu Cu S Cu S S Cu Cu S Cu S S Cu Cu S Cu S S Cu Cu S Cu S S Cu W W W W W W W W W W W W W W W W W W W W W W W W W W W W W W W W W W W W W W W", "substrate_atoms": 48, "positions_from_the_learned_potential_A": [[-0.01, 2.16, 6.81], [1.87, 1.08, 6.83], [1.88, 1.08, 9.1], [3.76, 6.5, 9.84], [0.0, 0.0, 11.94], [0.0, 2.17, 12.64], [1.88, 1.08, 14.96], [0.0, 2.17, 14.96], [-0.0, 2.03, 17.23], [3.76, 6.47, 18.12], [1.84, 4.94, 20.41], [3.58, 6.47, 20.42], [-1.88, 5.42, 6.81], [-0.01, 4.33, 6.83], [0.0, 4.33, 9.1], [5.63, 3.25, 9.84], [5.63, 3.25, 11.94], [-1.88, 5.42, 12.64], [0.0, 4.34, 14.96], [-1.88, 5.42, 14.96], [-1.91, 5.39, 17.38], [-1.73, 3.27, 18.1], [3.97, 1.67, 21.12], [0.3, 3.39, 19.3], [3.75, 2.16, 6.81], [5.63, 1.08, 6.83], [5.64, 1.08, 9.1], [0.0, 6.5, 9.84], [3.76, -0.0, 11.94], [3.76, 2.17, 12.64], [5.63, 1.08, 14.96], [3.76, 2.17, 14.96], [3.9, 2.17, 17.54], [-0.01, 6.48, 17.98], [-2.1, 5.33, 21.19], [-0.11, 6.08, 20.19], [1.87, 5.42, 6.81], [3.75, 4.33, 6.83], [3.76, 4.33, 9.1], [1.88, 3.25, 9.84], [1.88, 3.25, 11.94], [1.88, 5.42, 12.64], [3.76, 4.34, 14.96], [1.88, 5.42, 14.96], [1.91, 5.43, 17.3], [1.91, 3.2, 17.75], [-0.16, 2.25, 21.19], [2.79, 3.37, 21.83], [5.42, 3.23, 33.51], [2.92, 3.23, 32.74], [4.17, 1.06, 31.89], [1.67, 5.4, 30.93], [2.92, 3.23, 29.99], [4.17, 1.06, 29.05], [5.42, 3.23, 28.11], [2.92, 3.23, 27.18], [4.17, 1.07, 26.27], [5.43, 3.23, 25.27], [2.92, 3.25, 24.42], [4.15, 1.08, 23.5], [5.48, 3.18, 22.54], [1.67, 5.4, 33.51], [-0.83, 5.4, 32.74], [0.42, 3.23, 31.89], [1.67, 1.06, 30.93], [-0.84, 5.4, 29.99], [0.42, 3.23, 29.05], [1.67, 5.4, 28.11], [-0.84, 5.4, 27.16], [0.41, 3.22, 26.24], [1.67, 5.4, 25.34], [-0.82, 5.39, 24.38], [0.45, 3.23, 23.44], [1.62, 5.46, 22.63], [1.67, 1.06, 33.51], [6.68, 1.06, 32.74], [4.17, 5.4, 31.89], [5.42, 3.23, 30.93], [6.67, 1.06, 29.99], [4.17, 5.4, 29.05], [1.67, 1.06, 28.11], [6.68, 1.07, 27.16], [4.18, 5.4, 26.23], [1.66, 1.06, 25.26], [6.67, 1.04, 24.37], [4.16, 5.38, 23.41], [1.67, 0.99, 22.53]], "relaxed_positions_A": [[-0.01, 2.16, 6.81], [1.87, 1.08, 6.83], [1.88, 1.08, 9.1], [3.76, 6.5, 9.84], [0.0, 0.0, 11.94], [0.0, 2.17, 12.64], [1.88, 1.08, 14.96], [0.0, 2.17, 14.96], [-0.02, 2.03, 17.25], [3.75, 6.48, 18.15], [1.88, 4.96, 20.48], [3.59, 6.54, 20.44], [-1.88, 5.42, 6.81], [-0.01, 4.33, 6.83], [0.0, 4.33, 9.1], [5.63, 3.25, 9.84], [5.63, 3.25, 11.94], [-1.88, 5.42, 12.64], [0.0, 4.34, 14.96], [-1.88, 5.42, 14.96], [-1.95, 5.41, 17.39], [-1.73, 3.29, 18.16], [3.93, 1.63, 21.18], [0.29, 3.41, 19.34], [3.75, 2.16, 6.81], [5.63, 1.08, 6.83], [5.64, 1.08, 9.1], [0.0, 6.5, 9.84], [3.76, 0.0, 11.94], [3.76, 2.17, 12.64], [5.63, 1.08, 14.96], [3.76, 2.17, 14.96], [3.88, 2.16, 17.97], [-0.02, 6.45, 18.03], [-2.12, 5.36, 21.26], [-0.12, 6.02, 20.23], [1.87, 5.42, 6.81], [3.75, 4.33, 6.83], [3.76, 4.33, 9.1], [1.88, 3.25, 9.84], [1.88, 3.25, 11.94], [1.88, 5.42, 12.64], [3.76, 4.34, 14.96], [1.88, 5.42, 14.96], [1.92, 5.41, 17.34], [1.92, 3.17, 17.8], [-0.15, 2.26, 21.24], [2.81, 3.37, 21.89], [5.43, 3.23, 33.6], [2.93, 3.23, 32.83], [4.18, 1.06, 31.98], [1.67, 5.4, 31.02], [2.92, 3.23, 30.08], [4.18, 1.06, 29.14], [5.43, 3.23, 28.2], [2.93, 3.23, 27.26], [4.17, 1.07, 26.35], [5.44, 3.23, 25.34], [2.92, 3.24, 24.49], [4.16, 1.09, 23.57], [5.47, 3.17, 22.6], [1.67, 5.4, 33.6], [-0.83, 5.4, 32.83], [0.42, 3.23, 31.98], [1.67, 1.06, 31.02], [-0.83, 5.4, 30.08], [0.42, 3.23, 29.14], [1.67, 5.4, 28.2], [-0.84, 5.4, 27.24], [0.42, 3.23, 26.32], [1.67, 5.41, 25.41], [-0.81, 5.39, 24.45], [0.45, 3.24, 23.5], [1.64, 5.47, 22.68], [1.67, 1.07, 33.6], [6.68, 1.06, 32.83], [4.18, 5.4, 31.98], [5.43, 3.23, 31.02], [6.68, 1.06, 30.08], [4.18, 5.4, 29.14], [1.67, 1.06, 28.2], [6.69, 1.07, 27.24], [4.18, 5.4, 26.32], [1.67, 1.05, 25.34], [6.68, 1.05, 24.44], [4.16, 5.38, 23.48], [1.68, 1.01, 22.62]], "largest_force_eV_per_A": 0.033}, "notes_on_the_results": {"warnings": ["The joined cell has rearranged, moving an atom of S in CuS by 2.7 Å, and another search could end elsewhere.", "The crystals have begun to react or mix, and the values include that. These atoms have lost at least half of their shortest bonds to their own crystal, and are bonded to the other: 2 S of CuS (from Cu to W) and 1 S of CuS (from S to W)."]}, "run_times": ["structure search with the learned potential PET-MAD and D3 (87 atoms): 144 s on 16 vCPUs (Intel Xeon).", "r²SCAN+rVV10 relaxation of a slab in our DFT code, 5 runs (39 to 87 atoms): 53 to 254 s each on 16 vCPUs (AMD EPYC).", "r²SCAN+rVV10 single point of a slab in our DFT code, 5 runs (39 to 87 atoms): 45 to 280 s each on 16 vCPUs (AMD EPYC)."]}